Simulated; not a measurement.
{"wanted": "its permittivity, soft modes and gap, as a capacitor's dielectric", "series": ["perovskite NaTaO₃, as a (hkl) film at 0% biaxial strain: the film's plane changes"], "method": "Plane-wave PAW DFT in VASP 6.6.1 (a patched build, r10), at 0 K and without spin, in a neutral periodic cell, Na₄Ta₄O₁₂. It has a cutoff of 600 eV, mostly the GW potentials, a correction for Pulay stress, and 16 k-points, moved a quarter of a step off Γ. The learned potential PET-MAD searched for distortions from 33 shaken starts, and PBEsol relaxed its lowest 2 minima and went on from the lowest. Each functional relaxed the atoms and the lattice itself, and went on downhill wherever a vibration at Γ was unstable, alone or with a strain, whose stiffness was taken from the learned potential. So only distortions with this cell's period were tried. The film is a bulk cell with no surfaces, which can stretch and shear out of its plane. Its strain is counted from the stress-free cell's lattice in the same functional, made cubic at its own volume, and is positive in tension. Force constants are by central differences: along all 57 directions in PBEsol, and along the soft and polar ones (21 in r²SCAN+rVV10 and 17 in the LDA) in the others, with PBEsol's between the rest. Optical permittivities and Born charges are by perturbation theory, which VASP doesn't have for meta-GGAs. So each permittivity that is labelled r²SCAN+rVV10 has that functional's structure and forces, but PBEsol's optical part and Born charges on that structure. For fields of 1 MV/cm, the atoms are relaxed at fixed strain under the field's forces on their zero-field Born charges, with the symmetry that the field leaves. Gaps are on a finer mesh through Γ. A hybrid's is for the r²SCAN+rVV10 structure, as PBEsol's gap there plus the hybrid's change from it on a coarse mesh. The dielectric-dependent hybrid is PBE0 with its share of exact exchange set to 1 over PBEsol's mean optical permittivity there. In r²SCAN+rVV10 the force on an atom of Na has a numerical ripple as it crosses the real-space grid. That was measured by sliding the whole crystal rigidly, at one k-point, and taken off the force constants, though some of it remains in the structure and in the values in a field. ", "definitions": "Permittivities are relative and at fixed strain, for one domain with classical ions at 0 K, and have no part from moving walls, hopping defects or carriers. a, b and c are the conventional axes of the ideal perovskite structure, as this cell deforms them. Where it shears them, values along a, b and c are along the three perpendicular directions that lie nearest to them. A mean is a third of the trace. A numerical range is for every force constant being 0.1 eV/Å² stiffer or softer, and a permittivity is given as over a value where a direction that carries a dipole is too flat to resolve. The permittivity between two fields is the change in electric displacement over the change in field, each applied to the relaxed cell. An axis's soft mode is the lowest transverse vibration that gives at least a tenth of the ions' permittivity along it, or else the one that gives most. Where several give about a tenth, a slight change in the forces can change which that is. Even with no strain, a film's plane can split equal vibrations, and so their share. Vibrations within 5 per cm of each other count as one. A negative frequency is an imaginary one. A polar distortion is one that allows a polarisation which the ions on their ideal sites wouldn't, and may be only a dopant's off-centring. Shifts are from the nearest ideal sites, less the anions' mean shift. Their polarisation has no part from the electrons, and includes that of the atoms that move around a dopant or vacancy, which isn't ferroelectricity. Space groups hold within 0.012 Å, and coordinations are Hoppe's effective ones. A cell's framework is the bonds of the cations on Ta's sites, up to 1.3 times each one's mean length. The cell counts as its phase while it keeps most of the ideal framework's bonds, gains few others, and keeps roughly its shape, so it may be tilted, distorted, or rebuilt around a dopant.", "known_errors": ["Against measurements, where the first method is judged by marks that were set beforehand. In these checks alone, a cell with any polar distortion counts as having a 1/ε of 0, since none of the measured crystals is ferroelectric.", "1/ε of titanates and KTaO₃ at room temperature, in r²SCAN+rVV10, PBEsol and the LDA: 5 values are off by a mean 46%, 61% and 32%, or with signs −43%, −61% and −12% (mark 20%). That misses. Scored again afterwards, with each polar cell's own permittivity: 5 values are off by a mean 36%, 42% and 32%, or with signs −33%, −41% and −12%.", "1/ε of rutile, titanates and BaZrO₃ under 50 K, in r²SCAN+rVV10, PBEsol and the LDA: 6 values are off by a mean 32%, 49% and 31%, or with signs −27%, −49% and −2.7% (mark 20%). That misses.", "1/ε between undoped oxides or their axes, in r²SCAN+rVV10, PBEsol and the LDA: 20 changes are off by 23%, 24% and 26% of their mean size (mark 50%); the sign is right in 20, 20 and 20 of 20 (mark 80%). That passes. Scored again afterwards, with each polar cell's own permittivity: 20 changes are off by 24%, 26% and 26% of their mean size; the sign is right in 20, 19 and 20 of 20.", "Whether a crystal, alloy or strained film is ferroelectric when cold, in r²SCAN+rVV10, PBEsol and the LDA: it's right in 17, 15 and 17 of 19 (mark 80%). That passes.", "Anatase's soft mode under strain, with no measurement on strained rutile, in r²SCAN+rVV10, PBEsol and the LDA: 3 changes are off by 113%, 121% and 62% of their mean size (mark 50%); the sign is right in 3, 3 and 3 of 3 (mark 100%). That misses.", "SrTiO₃'s permittivity between ±1 MV/cm at room temperature, from a fit that is probably extrapolated, and which of two directions in rutile a field lowers more, in r²SCAN+rVV10, PBEsol and the LDA: 1 value is off by 39%, 54% and 17%, or with signs 39%, 54% and 17% (mark 30%); the sign is right in 1, 1 and 1 of 1 (mark 100%). That misses.", "Undoped oxides' soft modes at room temperature, in r²SCAN+rVV10, PBEsol and the LDA: 11 values are off by a mean 17%, 27% and 15%, or with signs −14%, −27% and −9% (mark 15%). That misses.", "Lattice constants from rutile to RuO₂, IrO₂ and SnO₂, in r²SCAN+rVV10, PBEsol and the LDA: 6 changes are off by 10%, 17% and 16% of their mean size (mark 20%); the sign is right in 6, 6 and 6 of 6 (mark 100%). That passes.", "Undoped oxides' lattice constants at room temperature, in r²SCAN+rVV10, PBEsol and the LDA: 12 values are off by a mean 0.2%, 0.3% and 1.2%, or with signs −0.2%, −0.3% and −1.2% (mark 0.5%). That passes.", "Undoped oxides' optical permittivity, which for the first method is PBEsol's on its structure, in r²SCAN+rVV10, PBEsol and the LDA: 7 values are off by a mean 15%, 16% and 15%, or with signs 15%, 16% and 15% (mark 10%). That misses.", "Undoped oxides' gaps, mostly optical ones, in HSE06, the dielectric-dependent hybrid, r²SCAN+rVV10, PBEsol and the LDA: 18 values are off by a mean 8%, 6%, 29%, 42% and 40%, or with signs −2.6%, 3.0%, −29%, −42% and −40% (mark 10%); 11 changes are off by 38%, 20%, 38%, 48% and 43% of their mean size (mark 50%); the sign is right in 10, 11, 10, 9 and 10 of 11 (mark 80%). That passes.", "A ferroelectric cell's permittivity is that of one frozen domain. So a dopant or strain that makes it more polar can lower it here, and yet raise it at room temperature, by bringing the Curie point nearer. No such permittivity has a check against measurements.", "A finer k-mesh moved a soft mode's force constant by up to 0.1 eV/Å² in rutile, anatase and SrTiO₃, which is about 3% of a permittivity of 100, and 30% of one of 1,000. Equivalent axes can differ by as much. Four cases were repeated whole on finer meshes, which moved their gaps by under 1%.", "In the first 63 repeats in Quantum ESPRESSO, with other potentials, PBEsol's 1/ε differed by a median 3%. Soft crystals differed more: KTaO₃'s permittivity was about 330 here and 2,500 there, and BaO's 109 and 75.", "The learned potential slightly favours polar forms. Of the first 135 cells that were searched again from another seed, two ended lower, by 1 and 4 meV per formula unit. "], "static_permittivity_along_a_b_c": {"r²SCAN+rVV10": [109, 109, 132], "PBEsol": [157, 157, 179], "LDA": [104, 104, 128]}, "optical_permittivity_along_a_b_c": {"PBEsol on the r²SCAN+rVV10 structure": [5.29, 5.29, 5.28], "PBEsol": [5.28, 5.28, 5.27], "LDA": [5.32, 5.32, 5.31]}, "normal to the film": {"static_permittivity's_numerical_range": {"r²SCAN+rVV10": [118], "PBEsol": [140, 163], "LDA": [100, 113]}}, "its_share_of_the_ions'_permittivity": {"r²SCAN+rVV10": [0.75, 0.75, 0.89]}, "the_cell's_lowest_and_highest_optical_vibration_per_cm": {"PBEsol": [59, 939]}, "gap_eV": {"r²SCAN+rVV10": 3.27, "PBEsol": 2.66, "LDA": 2.77, "HSE06": 4.26, "dielectric-dependent hybrid": 4.48}, "dielectric-dependent_hybrid's_share_of_exact_exchange": 0.189, "space_group": {"r²SCAN+rVV10": "P2_1/c", "PBEsol": "Pnma", "LDA": "Pnma"}, "a_b_c_A": {"r²SCAN+rVV10": [3.857, 3.857, 3.877], "PBEsol": [3.882, 3.882, 3.899], "LDA": [3.836, 3.836, 3.857]}, "angles_deg": {"r²SCAN+rVV10": [90.0, 90.0, 90.3], "PBEsol": [90.0, 90.0, 90.2], "LDA": [90.0, 90.0, 90.3]}, "volume_per_formula_unit_A3": {"r²SCAN+rVV10": 57.67, "PBEsol": 58.76, "LDA": 56.75}, "mean_polar_shift_of_Ta_along_a_b_c_A": {"r²SCAN+rVV10": [0.0, 0.0, 0.0], "PBEsol": [0.0, 0.0, 0.0], "LDA": [0.0, 0.0, 0.0]}, "mean_angle_at_the_anions_that_join_octahedra_deg": {"r²SCAN+rVV10": 155.2, "PBEsol": 157.9, "LDA": 154.7}, "as_a_film": {"normal_along_a_b_c": [0.58, 0.58, 0.57], "mean_stress_in_the_plane_GPa": {"r²SCAN+rVV10": -0.7, "PBEsol": -0.5, "LDA": -0.7}, "energy_over_the_stress-free_cell_meV_per_formula_unit": {"r²SCAN+rVV10": 1.7, "PBEsol": 0.9, "LDA": 2.0}}, "what_explains_them_in_r²SCAN+rVV10": {"by_element": {"Na": {"mean_bond_A": 2.514, "shortest_bond_A": 2.362, "coordination": 7.7, "largest_shift_A": 0.16, "mean_PBEsol_born_charge_along_a_b_c_e": [1.07, 1.07, 1.08]}, "Ta": {"mean_bond_A": 1.978, "shortest_bond_A": 1.976, "coordination": 6.0, "largest_shift_A": 0.0, "mean_PBEsol_born_charge_along_a_b_c_e": [8.31, 8.31, 8.32]}, "O": {"largest_shift_A": 0.44, "mean_PBEsol_born_charge_along_a_b_c_e": [-3.13, -3.13, -3.13]}}, "framework's_bonds": {"ideal": 24, "lost": 0, "new": 0}, "valence_edge": {"over_the_mean_potential_at_the_oxygen_cores_eV": 121.99, "elements'_shares": {"O": 0.98}}, "conduction_edge": {"over_the_mean_potential_at_the_oxygen_cores_eV": 125.26, "elements'_shares": {"Ta": 0.95, "O": 0.05}}}, "changes": {"from": "perovskite NaTaO₃, stress-free", "1000 over the mean static permittivity": {"r²SCAN+rVV10": 0.3, "PBEsol": 0.2, "LDA": 0.0, "methods_agree_on_the_sign": "too close to tell"}, "the gap, in eV": {"r²SCAN+rVV10": -0.02, "PBEsol": -0.02, "LDA": -0.03, "HSE06": -0.02, "dielectric-dependent hybrid": -0.02, "methods_agree_on_the_sign": "too close to tell"}}, "r²SCAN+rVV10_structure": {"cell_A": [[3.847, 3.847, 0.018], [3.867, -3.867, 0.0], [0.02, 0.02, -7.753]], "fractional_positions": {"Na": "0.9963 0.9711 0.4996; 0.0037 0.0289 0.0004; 0.5037 0.4711 0.5004; 0.4963 0.5289 0.9996", "Ta": "0.0000 0.5000 0.7500; 0.0000 0.5000 0.2500; 0.5000 0.0000 0.7500; 0.5000 0.0000 0.2500", "O": "0.0720 0.5162 0.5000; 0.9280 0.4838 0.0000; 0.2932 0.2924 0.7869; 0.4280 0.0162 0.5000; 0.2931 0.2924 0.2130; 0.5720 0.9838 0.0000; 0.2069 0.7924 0.7870; 0.2068 0.7924 0.2131; 0.7931 0.2076 0.7130; 0.7068 0.7076 0.7131; 0.7932 0.2076 0.2869; 0.7069 0.7076 0.2870"}}, "notes_on_the_results": {"doubts": ["The functionals end in different space groups, which adds to their differences."]}, "run_times": ["a search with the learned potential PET-MAD, 2 runs (20 atoms): 101 to 106 s each on 16 vCPUs (AMD EPYC).", "PBEsol relaxation in VASP, 6 runs (20 atoms): 74 to 219 s each on 16 vCPUs (AMD EPYC, Intel Xeon).", "PBEsol forces on displaced atoms in VASP, 5 runs (20 atoms): 404 to 900 s each on 16 vCPUs (AMD EPYC, Intel Xeon).", "r²SCAN+rVV10 relaxation in VASP, 2 runs (20 atoms): 1,005 to 1,319 s each on 16 vCPUs (AMD EPYC).", "PBEsol permittivity and Born charges by perturbation theory in VASP, 3 runs (20 atoms): 401 to 751 s each on 16 vCPUs (AMD EPYC, Intel Xeon).", "r²SCAN+rVV10 forces on displaced atoms in VASP, 7 runs (20 atoms): 562 to 849 s each on 16 vCPUs (AMD EPYC, Intel Xeon).", "r²SCAN+rVV10 forces on a crystal that slides across the grid in VASP, 5 runs (20 atoms): 260 to 474 s each on 16 vCPUs (AMD EPYC, Intel Xeon).", "r²SCAN+rVV10 relaxation under constant forces in VASP (20 atoms): 896 s on 16 vCPUs (AMD EPYC).", "r²SCAN+rVV10 levels on a fine mesh in VASP (20 atoms): 226 s on 16 vCPUs (Intel Xeon).", "PBEsol relaxation under constant forces in VASP (20 atoms): 151 s on 16 vCPUs (AMD EPYC).", "PBEsol levels on a fine mesh in VASP, 3 runs (20 atoms): 136 to 236 s each on 16 vCPUs (AMD EPYC).", "LDA relaxation in VASP, 2 runs (20 atoms): 160 to 221 s each on 16 vCPUs (AMD EPYC).", "LDA forces on displaced atoms in VASP, 2 runs (20 atoms): 421 to 551 s each on 16 vCPUs (AMD EPYC).", "LDA permittivity and Born charges by perturbation theory in VASP (20 atoms): 539 s on 16 vCPUs (AMD EPYC).", "LDA relaxation under constant forces in VASP (20 atoms): 123 s on 16 vCPUs (AMD EPYC).", "LDA levels on a fine mesh in VASP (20 atoms): 126 s on 16 vCPUs (Intel Xeon).", "HSE06 single point in VASP, 2 runs (20 atoms): 523 to 538 s each on 32 vCPUs (AMD EPYC).", "dielectric-dependent hybrid single point in VASP (20 atoms): 277 s on 32 vCPUs (AMD EPYC)."]}